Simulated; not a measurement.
{"material": "WSSe on PbI₂", "family": "stacked monolayers of unlike semiconductors", "design": {"first": "PbI2", "second": "WSSe"}, "what": "The band offsets of one monolayer on another. The barrier for an electron is the second sheet's conduction edge less the first's, and for a hole the first's valence edge less the second's. Where a sheet's two faces are of different elements, the one named last faces the other sheet. A polar sheet's free structure may be given either way up. No sheet's stability was tested. Structures are Cartesian, in Å.", "method": "The programs are VASP 6.6.1 (our patched build r9) and our DFT code, both without spin polarisation. Each free sheet is relaxed in r²SCAN+rVV10 in VASP, within its structure type, after a rough relaxation in PBEsol. Its band edges against the vacuum are from HSE06 in VASP, plus a shift by spin–orbit coupling. Its r²SCAN edges, which are given for comparison, are also VASP's, without the coupling. For PbI₂, the spin–orbit shift is the difference between HSE06's bands with and without the coupling, in our DFT code. That sheet's bands are then interpolated onto a finer k-mesh, with the help of r²SCAN's bands with the coupling, also from our DFT code. For WSSe, the spin–orbit shift is from r²SCAN in VASP. The rise in the vacuum level across WSSe is from HSE06 in VASP, without the coupling. A slightly strained common cell gives the spacing, the binding and the dipole that joining makes, which is added to the offsets. The stack is relaxed in r²SCAN+rVV10 in VASP, with no dipole correction. Its binding and dipole are from single points in r²SCAN+rVV10 in our DFT code, with a dipole correction and without spin–orbit coupling. The common cell stands for a twisted or incommensurate stack, on which the spacing and binding depend. The sheets' mixing of states and screening of each other are left out, as are excitons, and an alloy is one ordered cell. The check against measurements used only VASP, with spin–orbit shifts from r²SCAN, so the steps in our DFT code are untested against measurement.", "check_against_measurements": {"summary": "No barrier for electrons was scored against a measurement in this family. Five between dichalcogenides of Mo, W or Pt were missed by 0.07 eV on average (Baranowski 2017, Li 2021, Catanzaro 2023, Zhao 2024, Zhang 2025). The one that was found for another sheet, from MoS₂ into BN, is converted from two measurements for holes that disagree (Xing 2020, Huberich 2026), and the calculation is 1.3 eV under their mean. The barrier for holes failed its check, mostly through doubtful measurements that it missed by up to 2.8 eV, as from WSe₂ into SnS₂ (Zribi 2019). It was 0.4 to 0.5 eV too small into BN from three dichalcogenides (Ulstrup 2019, Sushko 2020, Magorrian 2022), and 0.4 too large from MoSe₂ into PbI₂ (Xiao 2020). From WS₂ into GaS it is 0.97 eV, against 0.58 for stoichiometric GaS and 0.92 for a sulphur-poor film (Lu 2021). The least change below is a guess from those misses. No binding energy was checked.", "properties": {"barrier for electrons": {"bar": "unchecked", "least_change_taken_as_resolved": "0.6 eV"}}, "failed": {"barrier for holes": "an error in a change of 1.12 eV, against a bar of 0.35 and 1.07 for predicting no change, mostly through three doubtful measurements among nine"}}, "first": {"name": "PbI2", "formula": "PbI2", "structure_type": "octahedra, like CdI₂", "edges_against_the_facing_vacuum_eV": {"r2SCAN": {"valence": -6.648, "conduction": -3.652}, "HSE06": {"valence": -6.923, "conduction": -3.611}, "HSE06_with_spin_orbit_shift": {"valence": -6.747, "conduction": -4.297}}, "edges_in_this_cell's_zone": ["0.29 Å⁻¹ from Γ", "Γ"], "gap_eV": 2.45, "least_direct_gap_eV": 2.702, "vacuum_rise_from_far_to_facing_side_eV": 0.0, "before_relaxing": {"symbols": ["I", "Pb", "I"], "cell": [[4.4902, 0.0, 0.0], [-2.2451, 3.888627, 0.0], [0.0, 0.0, 17.543427]], "positions": [[0.0, 2.592418, 7.0], [0.0, 0.0, 8.771713], [2.2451, 1.296209, 10.543427]]}, "relaxed": {"symbols": ["I", "Pb", "I"], "cell": [[4.564774, 0.0, 0.0], [-2.282387, 3.95321, 0.0], [0.0, 0.0, 17.767776]], "positions": [[-0.0, 2.635473, 7.0], [-0.0, 0.0, 8.883888], [2.282387, 1.317737, 10.767776]]}}, "second": {"name": "WSSe", "formula": "WSeS", "structure_type": "trigonal prisms, like MoS₂", "edges_against_the_facing_vacuum_eV": {"r2SCAN": {"valence": -5.272, "conduction": -3.432}, "HSE06": {"valence": -5.459, "conduction": -3.272}, "HSE06_with_spin_orbit_shift": {"valence": -5.229, "conduction": -3.325}}, "edges_in_this_cell's_zone": ["K", "K"], "gap_eV": 1.904, "least_direct_gap_eV": 1.904, "vacuum_rise_from_far_to_facing_side_eV": -0.709, "before_relaxing": {"symbols": ["S", "W", "Se"], "cell": [[3.1702, 0.0, 0.0], [-1.5851, 2.745474, 0.0], [0.0, 0.0, 17.387262]], "positions": [[0.0, 1.830316, 7.0], [0.0, 0.0, 8.583144], [0.0, 1.830316, 10.387262]]}, "relaxed": {"symbols": ["S", "W", "Se"], "cell": [[3.237731, 0.0, 0.0], [-1.618866, 2.803957, 0.0], [0.0, 0.0, 17.230382]], "positions": [[-0.0, 1.869305, 7.0], [-0.0, 0.0, 8.529773], [-0.0, 1.869305, 10.230382]]}}, "alignment": "type II, with electrons in PbI₂ and holes in WSSe, 0.90 eV apart", "barriers_from_first_into_second_eV": {"electron": 1.007, "hole": -1.554}, "stack": {"principal_strains": [[-0.0166, -0.0166], [0.0174, 0.0174]], "spacing_A": 3.653, "rigid_binding_meV_per_A2": 12.01, "rise_of_second_sheet_by_the_dipole_eV": 0.036, "before_relaxing": {"symbols": ["I", "Pb", "I", "I", "Pb", "I", "I", "Pb", "I", "I", "Pb", "I", "I", "Pb", "I", "I", "Pb", "I", "I", "Pb", "I", "S", "W", "Se", "S", "W", "Se", "S", "W", "Se", "S", "W", "Se", "S", "W", "Se", "S", "W", "Se", "S", "W", "Se", "S", "W", "Se", "S", "W", "Se", "S", "W", "Se", "S", "W", "Se", "S", "W", "Se", "S", "W", "Se"], "cell": [[11.877243, 0.0, 0.0], [-5.938622, 10.285995, 0.0], [0.0, 0.0, 24.472158]], "positions": [[5.090247, 0.979619, 7.0], [7.63537, 1.469428, 8.883888], [5.938621, 3.428665, 10.767776], [4.241872, 5.387902, 7.0], [6.786996, 5.877712, 8.883888], [5.090246, 7.836949, 10.767776], [0.848375, 2.449047, 7.0], [3.393498, 2.938856, 8.883888], [1.696748, 4.898093, 10.767776], [3.393498, 9.796186, 7.0], [0.0, 0.0, 8.883888], [10.180494, 1.959237, 10.767776], [-0.0, 6.85733, 7.0], [2.545123, 7.34714, 8.883888], [0.848374, 9.306377, 10.767776], [8.483745, 3.918474, 7.0], [-0.848375, 4.408284, 8.883888], [-2.545124, 6.367521, 10.767776], [-4.241873, 8.326758, 7.0], [-1.69675, 8.816567, 8.883888], [2.545123, 0.489809, 10.767776], [8.532706, 1.224974, 17.472158], [9.903158, 2.543691, 15.942385], [8.532706, 1.224974, 14.241776], [6.248621, 3.598665, 17.472158], [7.619072, 4.917382, 15.942385], [6.248621, 3.598665, 14.241776], [5.334987, 0.433743, 17.472158], [6.705438, 1.752461, 15.942385], [5.334987, 0.433743, 14.241776], [3.964535, 5.972356, 17.472158], [5.334987, 7.291074, 15.942385], [3.964535, 5.972356, 14.241776], [3.050902, 2.807435, 17.472158], [4.421353, 4.126152, 15.942385], [3.050902, 2.807435, 14.241776], [-3.801354, 9.928508, 17.472158], [3.507719, 0.96123, 15.942385], [-3.801354, 9.928508, 14.241776], [1.68045, 8.346048, 17.472158], [3.050902, 9.664765, 15.942385], [1.68045, 8.346048, 14.241776], [0.766816, 5.181126, 17.472158], [2.137268, 6.499843, 15.942385], [0.766816, 5.181126, 14.241776], [-0.146818, 2.016204, 17.472158], [1.223634, 3.334922, 15.942385], [-0.146818, 2.016204, 14.241776], [4.878169, 9.137278, 17.472158], [0.31, 0.17, 15.942385], [4.878169, 9.137278, 14.241776], [-1.517269, 7.554817, 17.472158], [-0.146818, 8.873535, 15.942385], [-1.517269, 7.554817, 14.241776], [9.44634, 4.389896, 17.472158], [-1.060451, 5.708613, 15.942385], [9.44634, 4.389896, 14.241776], [7.162255, 6.763587, 17.472158], [-3.344537, 8.082304, 15.942385], [7.162255, 6.763587, 14.241776]]}, "relaxed": {"symbols": ["I", "Pb", "I", "I", "Pb", "I", "I", "Pb", "I", "I", "Pb", "I", "I", "Pb", "I", "I", "Pb", "I", "I", "Pb", "I", "S", "W", "Se", "S", "W", "Se", "S", "W", "Se", "S", "W", "Se", "S", "W", "Se", "S", "W", "Se", "S", "W", "Se", "S", "W", "Se", "S", "W", "Se", "S", "W", "Se", "S", "W", "Se", "S", "W", "Se", "S", "W", "Se"], "cell": [[11.877243, 0.0, 0.0], [-5.938622, 10.285995, 0.0], [0.0, 0.0, 24.686771]], "positions": [[5.090681, 0.977837, 7.0], [7.634383, 1.469245, 8.915163], [5.933148, 3.425561, 10.823758], [4.241983, 5.390089, 7.000137], [6.786364, 5.877831, 8.915412], [5.091889, 7.82987, 10.842641], [0.846102, 2.448215, 7.000786], [3.394154, 2.938871, 8.914363], [1.705712, 4.895483, 10.836128], [3.394713, 9.795714, 7.001588], [6e-05, 0.000655, 8.915735], [10.177847, 1.960897, 10.844679], [9.3e-05, 6.857304, 7.001788], [2.546414, 7.345504, 8.915867], [0.843808, 9.310636, 10.841464], [8.485321, 3.918167, 7.001113], [-0.8493, 4.407579, 8.916507], [-2.547402, 6.365303, 10.845708], [-4.242337, 8.327548, 7.001378], [-1.695474, 8.817876, 8.916238], [2.549999, 0.498306, 10.835288], [8.533629, 1.222901, 17.683272], [9.903378, 2.541955, 16.168788], [8.528855, 1.22396, 14.487716], [6.247352, 3.599275, 17.685845], [7.621754, 4.919863, 16.175839], [6.252082, 3.600715, 14.506878], [5.335276, 0.433617, 17.681937], [6.705354, 1.750039, 16.174966], [5.332984, 0.436081, 14.485483], [3.966622, 5.973592, 17.683578], [5.334216, 7.291452, 16.169053], [3.963127, 5.972381, 14.486256], [3.051477, 2.808177, 17.68123], [4.419166, 4.128665, 16.172856], [3.051744, 2.809529, 14.483701], [-3.800608, 9.926445, 17.682546], [3.507469, 0.962375, 16.169151], [-3.805371, 9.921577, 14.499583], [1.680178, 8.345897, 17.686441], [3.049362, 9.664974, 16.174272], [1.685675, 8.339629, 14.495347], [0.765331, 5.180737, 17.686771], [2.138425, 6.49829, 16.177181], [0.760855, 5.184153, 14.498616], [-0.147851, 2.01758, 17.683122], [1.224504, 3.33512, 16.171981], [-0.141247, 2.015133, 14.490113], [4.875005, 9.134447, 17.685515], [0.308299, 0.170108, 16.176893], [4.87684, 9.143766, 14.494146], [-1.514397, 7.557426, 17.685491], [-0.144952, 8.874958, 16.17093], [-1.514405, 7.558132, 14.490118], [-2.428463, 4.387851, 17.681657], [-1.062335, 5.71033, 16.174704], [-2.430075, 4.388239, 14.487449], [7.158593, 6.766818, 17.682802], [-3.343407, 8.078504, 16.1738], [7.161529, 6.762018, 14.486457]]}}, "run_times": ["HSE06 bands of a free sheet in our DFT code, on 12×12 k-points (3 atoms): 80 s on 16 vCPUs (Intel Xeon).", "HSE06 bands of a free sheet with spin–orbit coupling in our DFT code, on 12×12 k-points (3 atoms): 552 s on 16 vCPUs (Intel Xeon).", "r²SCAN bands of a free sheet with spin–orbit coupling in our DFT code, on 24×24 k-points (3 atoms): 36 s on 16 vCPUs (Intel Xeon).", "single point in r²SCAN+rVV10, in our DFT code, 3 runs (21 to 60 atoms): 22 to 81 s each on 8 vCPUs (AMD EPYC, Intel Xeon)."]}